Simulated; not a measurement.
{"formula": "K2CoO2", "space_group": "P2_1/c", "property": "electric field gradients and quadrupole couplings", "method": {"name": "r²SCAN+U (U = 2.3 eV on Co)", "program": "dft", "known_error": "In our tests on 74 crystals, none a known magnet or with a U, 83 quadrupole couplings lay typically 10% from the measured ones, but small ones can be far off, and in four salts with nearly degenerate d orbitals Fe's Mössbauer splittings were mostly 1.6 to 3 times too large."}, "notes": ["The gradients are for atoms at rest. Vzz is the tensor's principal value of largest size. A coupling is the size of eQVzz/h, for the isotope's tabulated quadrupole moment Q (Stone, IAEA, INDC(NDS)-0833, 2021). A site's number counts its element's sites in the structure's order.", "The gradients are those of the magnetic state, whose order, uneven filling of the orbitals or slight distortion can give a site a gradient or an asymmetry that the structure's symmetry forbids. Where it makes a site's atoms differ, the largest is given. An NQR line leaves out the hyperfine field of that order, which would split it.", "The remaining notes are on the crystal's structure and ground state.", "In our tests on oxides, the gap in r²SCAN with a U missed measured ones by 0.5 eV on average, and was about as often too wide as too narrow.", "r²SCAN+U can choose the wrong magnetic order, or give one to a crystal that really has none."], "caution": "The crystal's structure or ground state is in some doubt; see the notes after the results.", "values": {"sites": {"K1": {"Vzz_1e21_V_per_m2": 1.74, "asymmetry": 0.75, "isotope": "39K", "quadrupole_coupling_size_MHz": 2.54, "highest_NQR_line_MHz": 1.38}, "K2": {"Vzz_1e21_V_per_m2": 2.71, "asymmetry": 0.18, "isotope": "39K", "quadrupole_coupling_size_MHz": 3.96, "highest_NQR_line_MHz": 1.99}, "Co": {"Vzz_1e21_V_per_m2": 3.75, "asymmetry": 0.24, "Vzz_axis": "at 87° to its shortest bond (to O)", "isotope": "59Co", "quadrupole_coupling_size_MHz": 38.1, "highest_NQR_line_MHz": 8.12}, "O1": {"Vzz_1e21_V_per_m2": 2.28, "asymmetry": 0.25, "isotope": "17O", "quadrupole_coupling_size_MHz": 1.41, "highest_NQR_line_MHz": 0.418}, "O2": {"Vzz_1e21_V_per_m2": -3.58, "asymmetry": 0.13, "isotope": "17O", "quadrupole_coupling_size_MHz": 2.22, "highest_NQR_line_MHz": 0.663}}}, "structure": {"cell": {"a": 6.532, "b": 9.474, "c": 6.896, "beta": 116.74}, "sites": [["K", "4e", 0.2172, 0.0851, 0.3968], ["K", "4e", 0.2508, 0.7375, 0.6392], ["Co", "4e", 0.3025, 0.0677, 0.9045], ["O", "4e", 0.0447, 0.1518, 0.7253], ["O", "4e", 0.4885, 0.0175, 0.1962]], "relaxed_in": "r²SCAN+U (U = 2.3 eV on Co)", "starting_structure": "a calculated one from the Materials Project"}, "ground_state": {"method": "r²SCAN+U", "program": "dft", "energy_above_hull_meV_per_atom": 7, "magnetic_order": "antiferromagnetic"}, "notes_on_the_results": {"notes": ["By Löwdin's projections, Co's d orbitals hold 7.29 electrons, and dxy + dx²−y² − (dxz + dyz)/2 − dz² is +0.17, with z along the axis of Vzz. These counts move charge from anions to cations, so they compare only between sites with like neighbours, and to about 0.03 electron. A positive imbalance makes Vzz more positive, but uneven p orbitals, which aren't counted, often outweigh it.", "The remaining notes are on the crystal's structure and ground state.", "The lowest calculated mixture of competing phases rests on the fitted energy of Co, with which that metal's compounds are usually off by 0.1 eV for each of its atoms, and seldom by over 0.3. Alloys and other metal-rich compounds of Co are left out in r²SCAN+U, and one of them might lower the mixture.", "The electrons with a U may settle in several states, and this is the lowest that a search found in this cell."]}, "run_times": {"this_property": ["r²SCAN+U single point with electric field gradients (20 atoms, 96 k-points, spin-polarised): 79 s on 16 vCPUs (AMD EPYC).", "r²SCAN+U single point (20 atoms, 96 k-points, spin-polarised): 87 s on 16 vCPUs (AMD EPYC).", "Together these used 44 vCPU-minutes."]}}